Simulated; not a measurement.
{"formula": "YCrTeO6", "space_group": "P-31c", "property": "barrier to an ion's migration", "of": {"ion": "Y", "charge": 3, "mechanism": "vacancy", "path": "the easiest"}, "method": {"name": "HSE06 in a supercell, on paths from nudged elastic bands in the learned potential PET-OMat", "program": "The DFT code, with UPET 0.3.1 and ASE 3.30 for the paths", "known_error": "In our tests on 21 barriers of charged defects in insulators, nearly all of them vacancies, HSE06 missed the measured one by 0.16 eV on average and was too low in 17, where r²SCAN missed by 0.13 eV; none of those had a charge of over 2, for which supercells err more; the highest of those barriers is about 2.7 eV; none of those tests was on a magnet."}, "notes": ["The barrier is the least energy, above the lowest form of one isolated vacancy, at which the hops that were found join into an endless path. The energy to make the vacancy, its binding to other defects, and zero-point motion are left out.", "The potential's own figures come from structures that the learned potential PET-OMat relaxed and DFT didn't. The potential was trained on PBE, and has no notion of charge.", "HSE06 samples the supercell's whole zone with one special k-point.", "Within one search, any second potential only recalculates the energies, with no atom moved, and its figures aren't given here.", "The search follows a limited number of forms and hops, and can miss a lower path.", "Fixed settings of the search for hops, unless a run says otherwise: BFGS relaxes the defect's forms to 0.015 eV/Å or for 150 steps, whichever comes first. Each hop is first relaxed halfway along, in up to 5 of the roomiest ways past the atoms in between. Only hops that may bear on a barrier, and a few more, get a band, by one of those ways. Another way gets one only if its middle lies below that band's top, so a lower way can be missed. A band starts with 5 to 9 images between its ends, and has springs of 1 eV/Å² and the improved tangent. FIRE moves it to 0.3 eV/Å or for 25 steps, and then, with its top image climbing and looser limits for the others, to 0.04 eV/Å or for 80 steps. A band that passes a resting place is split there. A top image that hasn't settled is then moved on its own, by BFGS. A hop is given up if its ends relax to other places, if over 0.12 eV/Å is left on its top image, or if an atom jumps over 2.2 Å between images. In a larger cell BFGS relaxes each form and saddle to 0.01 eV/Å or for 110 steps, with a saddle kept from moving along its unstable mode, or along its band if none is found. It counts as lost there if its fastest atom's distance to one of its 4 nearest neighbours changes by over 0.3 Å. Any band still running 120 minutes into the search is stopped, and so is any relaxation at 180 minutes.", "Fixed settings of the denser bands in PET-OMat: up to 12 hops that still have no saddle, and may decide the easiest path or the barrier that was asked for, get such bands from two starts, and keep the lower. Those have 7 to 35 images between their ends, whatever number the run has set, and springs of 5 eV/Å². FIRE moves them whole for up to 250 steps, and only then do their top images climb, by BFGS. They are given up 220 minutes into the search, and in this potential the search's other two limits on time are 180 minutes longer than usual.", "Fixed settings of DFT's correction of a hop: it takes up to 10 quasi-Newton steps, which start from the potential's force constants and move no atom over 0.2 Å. They end once the next is predicted to change the energy by under 0.02 eV, or 0.06 after the last that is allowed, and that change is added. A saddle whose first forces reach 0.15 eV/Å (rms) is also tested by a step off it, if any step is left. HSE06 takes its own such steps after the semilocal functional's, from that one's geometry and force constants wherever it has settled the cell.", "The values leave out spin–orbit coupling.", "The remaining notes are on the crystal's structure and ground state.", "In our tests on oxides, the gap in r²SCAN with a U missed measured ones by 0.5 eV on average, and was about as often too wide as too narrow.", "r²SCAN+U can choose the wrong magnetic order, or give one to a crystal that really has none."], "caution": "Some of these results are doubtful; see the notes after them.", "structure": {"cell": {"a": 5.121, "c": 9.728}, "sites": [["Y", "2b", 0, 0, 0], ["Cr", "2c", "1/3", "2/3", 0.25], ["Te", "2d", "2/3", "1/3", 0.25], ["O", "12i", 0.009, 0.3655, 0.6403]], "relaxed_in": "r²SCAN+U (U = 1 eV on Cr)", "starting_structure": "a calculated one from the Materials Project"}, "values": {"barrier_eV": 3.41, "path_crosses_the_crystal": "along c", "hops_calculated_in_DFT": [{"between": "two Y sites", "length_Å": 4.86, "direction": "along c", "saddle_above_the_lowest_form_eV": 3.41}], "neighbours_of_the_moving_ion": {"at_the_limiting_saddle": "6 O at 2.19 Å and 3 Cr at 3.02 Å", "nearest_other_atom_there": "Te at 3.07 Å", "nearest_O_there_had_they_not_moved": "2.14 Å", "nearest_O_when_it_is_on_its_lattice_site": "6 at 2.30 Å"}, "by_the_learned_potential_alone": {"barrier_without_size_correction_eV": null, "energies_along_the_limiting_hop_without_size_correction_eV": [0.02, 0.34, 1.35, 1.74, 2.13, 2.42, 2.08, 1.75, 1.28, 0.27, 0.15], "limiting_hop_bows_by_Å": 0.0}}, "ground_state": {"method": "r²SCAN+U", "program": "dft", "energy_above_hull_meV_per_atom": 0, "magnetic_order": "antiferromagnetic"}, "notes_on_the_results": {"notes": ["The supercell has 72 atoms and repeats every 9.7 Å, with the crystal's lattice held. The vacancy is made by removing Y³⁺, against a uniform background charge, so no polaron goes with it. A real vacancy may take a lower charge than that. The lattice is r²SCAN+U's, and HSE06's own could give another barrier. The potential has no notion of charge, so its own energies may be those of another charge.", "The barrier isn't corrected for the strain between the defect and its periodic copies, which is often worth 0.1 eV. The potential's correction, from a cell of 216 atoms (14.1 Å), wasn't applied, since its energies shift there against each other by up to 0.54 eV, which is more than strain would explain, so the cell's size may matter more than usual. With the larger cell's energies, the potential's own barrier would go from 2.42 to 2.96 eV. No elastic band was run there, and its forms and saddles were only relaxed again, so one of them may have turned into another. By a sum over point charges, the charge's interaction with its copies makes the barrier too high by about 6.1 eV divided by the static permittivity, which wasn't calculated.", "For comparison, r²SCAN+U by the DFT code puts the limiting saddle 3.65 eV above the same form of the vacancy, in the same supercell, where HSE06 has 3.41.", "The supercell's net moment is 0.0 μB with the vacancy at rest, and 0.0 at the saddle. Each was started from one pattern of spins, and other states of the spins or orbitals, which weren't searched, could shift the barrier.", "On the vacancy as r²SCAN+U had relaxed it, HSE06 found forces of 0.25 eV/Å (rms), and took 1 step, which moved atoms by up to 0.03 Å. On the saddle as r²SCAN+U had relaxed it, HSE06 found forces of 0.25 eV/Å (rms), and took 1 step, which moved atoms by up to 0.02 Å.", "Of 4 candidate hops, the potential has a finished band for 3. The search dropped 1 of the 4 beforehand, for lying over about 5 eV halfway or for sliding to another resting place. With no correction for the cell's size, it has the limiting hop's top at 2.42 eV. The lowest hop that this calculation left to the potential is one of 5.12 Å along a, with its top at 3.44 eV.", "HSE06's barrier was sought only for the easiest path. In the semilocal functional, the easiest path takes 3.65 eV, and joining hops into one network in all three directions takes 4.08 eV, by a calculation that rests partly on structures which only the potential relaxed.", "The potential's own barrier has no value, since the top of a hop that may decide the barrier changes from 2.42 to 2.96 eV between supercells of 72 and 216 atoms. Taken as they stand, its energies give 2.42 eV in this supercell. PET-OMat learned the oxides and fluorides of Cr with a Hubbard U. PET-OMat takes no spins as input, and learned mostly from parallel ones.", "The remaining notes are on the crystal's structure and ground state.", "Learned potentials relaxed some other structures of this formula and put them higher, and DFT didn't calculate them, so one may still be lower."]}, "run_times": {"this_property": ["PBEsol+U single point (36 atoms, 6 k-points, spin-polarised): 17 s on 4 vCPUs (AMD EPYC).", "HSE06 single point, 7 runs (spin-polarised): from 42 s (36 atoms, 4 k-points) to 96 s (71 atoms, 1 k-point, charged cell) on 16 vCPUs (AMD EPYC), summing to 8.2 min.", "r²SCAN+U single point, 8 runs (spin-polarised): from 20 s (36 atoms, 4 k-points) to 46 s (71 atoms, 1 k-point, charged cell) on 4 vCPUs (AMD EPYC), summing to 5.0 min.", "The learned potential PET-OMat, relaxations and nudged elastic bands for a vacancy's hops, then single points of the smaller cell in MACE-MPA-0 (71 atoms, at least 3 paths, minima and saddles relaxed again with 215 atoms): 78 min on 16 vCPUs (AMD EPYC).", "The learned potential PET-OMat, finite-difference Hessian to precondition DFT's steps, 2 runs (71 atoms): 64 to 69 s each on 4 vCPUs (AMD EPYC).", "Together these used 23 vCPU-hours."]}}